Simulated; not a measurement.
{"formula": "Al7BN8", "space_group": "Cm", "property": "a dopant's or impurity's charge states, levels and formation energy", "of": {"defect": "interstitial Fe"}, "series": ["Guests between the atoms in Al7BN8 (Cm)", "Fe between the atoms in different crystals"], "results": {"r²SCAN": {"method": {"name": "r²SCAN supercell at one k-point, searched from several starting structures in PBEsol, with more supplied afterwards, corrected for its size, and set against HSE06's band edges, with the energies of the states that are stable or nearly so from a larger supercell of 240 atoms", "program": "VASP 6.6.1 for the supercells and the alignment of the band edges, and our DFT code for the host's permittivities, gap in HSE06 and competing phases, with our own scripts for the search, the relaxations and the size correction", "known_error": "As it's run here, against 10 measured levels of interstitials (all in Si or Ge), this method was 0.08 eV off on average, or 7% of the gap (18% at worst), where guessing mid-gap is 27% off. Any that it didn't find in the gap (2) count as at its edge. That passed our mark. The tests of the method as it's run here weren't blind: the calculation, and our rules for which values count, were refined after results on those cases had been seen, though nothing was fitted to them. Formation energies were checked only for 8 interstitial 3d metals in Si, and were 0.43 eV (16%) from measured ones on average, and mostly too low.", "formation_energies": "They are VASP's, all lowered by 0.08 eV, which is our DFT code's difference from it on single points at a charge of +2, each with its own elements. That is because VASP's PAW files here are lighter."}, "values": {"host_band_gap_in_HSE06_eV": 5.08, "stable_charges": [3, 2, 0, -1, -2], "further_charges_may_be_stable": true, "transition_levels": [{"charges": "+3/+2", "above_valence_band_eV": 1.8, "below_conduction_band_eV": 3.29}, {"charges": "+2/0", "above_valence_band_eV": 2.82, "below_conduction_band_eV": 2.26}, {"charges": "0/-1", "above_valence_band_eV": 4.02, "below_conduction_band_eV": 1.07}, {"charges": "-1/-2", "above_valence_band_eV": 4.71, "below_conduction_band_eV": 0.38}], "formation_energy_with_fermi_level_at_valence_band_top_eV": {"+4": -3.9, "+3": -4.13, "+2": -2.34, "+1": 0.55, "0": 3.31, "-1": 7.32, "-2": 12.03, "-3": 17.38}, "formation_energy_with_fermi_level_in_mid_gap_eV": 2.75, "growth_for_these_energies": {"favours_the_defect": "most", "chemical_potentials_from_elements_at_0_K_eV": {"Fe": 0.0}, "in_equilibrium_with": ["elemental Fe"]}, "unpaired_electrons": {"+3": 5, "+2": 4, "0": 2, "-1": 3, "-2": 2}}, "bader_charges": {"method": "Bader's partition of r²SCAN's density in our DFT code, on VASP's structures and spins, in units of e. They are usually much smaller than formal charges.", "by_the_cell's_charge": {"+3": {"guest": 1.57, "nearest_neighbours": [{"element": "N", "count": 4, "mean_charge": -2.26, "in_the_perfect_crystal": -2.41}]}, "+2": {"guest": 1.24, "nearest_neighbours": [{"element": "N", "count": 4, "mean_charge": -2.36, "in_the_perfect_crystal": -2.41}]}, "0": {"guest": 0.68, "nearest_neighbours": [{"element": "B", "count": 1, "mean_charge": 1.05, "in_the_perfect_crystal": 2.16}, {"element": "N", "count": 2, "mean_charge": -2.27, "in_the_perfect_crystal": -2.39}]}, "−1": {"guest": 0.77, "nearest_neighbours": [{"element": "B", "count": 1, "mean_charge": 0.48, "in_the_perfect_crystal": 2.16}, {"element": "N", "count": 3, "mean_charge": -2.34, "in_the_perfect_crystal": -2.41}]}, "−2": {"guest": 0.53, "nearest_neighbours": [{"element": "B", "count": 1, "mean_charge": 0.15, "in_the_perfect_crystal": 2.16}, {"element": "N", "count": 2, "mean_charge": -2.37, "in_the_perfect_crystal": -2.4}]}}}, "second_code": {"method": "Our DFT code repeated the stable states in r²SCAN as single points on VASP's structures and spins, with its own PAW files and its own energies of the elements. It then searched each for a lower electronic state, with the spin free and the atoms held. The structures, the band edges, any change in a larger supercell and any hydrogen-like estimate are taken from the first calculation, so those aren't checked.", "levels_above_valence_band": {"(+3/+2)": {"VASP_eV": 1.8, "dft_eV": 1.81, "difference_as_percent_of_the_gap": 0.2}, "(+2/0)": {"VASP_eV": 2.82, "dft_eV": 2.82, "difference_as_percent_of_the_gap": 0.0}, "(0/−1)": {"VASP_eV": 4.02, "dft_eV": 4.02, "difference_as_percent_of_the_gap": 0.1}, "(−1/−2)": {"VASP_eV": 4.71, "dft_eV": 4.69, "difference_as_percent_of_the_gap": -0.3}}, "formation_energy_from_the_elements_in_mid_gap": {"VASP_eV": 2.83, "dft_eV": 2.75, "difference_as_percent": -2.8}, "search_by_charge": {"+3": "It found no state more than 0.05 eV lower.", "+2": "It found no state more than 0.05 eV lower.", "0": "It found no state more than 0.05 eV lower.", "−1": "It found no state more than 0.05 eV lower.", "−2": "It found no state more than 0.05 eV lower."}}}, "HSE06": {"method": {"name": "HSE06 supercell at one k-point, with the atoms relaxed from where r²SCAN left them after a search in PBEsol, and also from where the other hybrid did, and from the structures that were supplied afterwards, and corrected for its size, with r²SCAN's changes of energy in a larger supercell of 240 atoms", "program": "Our DFT code, after the semilocal runs in VASP 6.6.1, with our own scripts for the search, the relaxations and the size correction", "known_error": "As it's run here, against 9 measured levels of interstitials (all in Si or Ge), this method was 0.13 eV off on average, or 12% of the gap (28% at worst), where guessing mid-gap is 26% off. Any that it didn't find in the gap (2) count as at its edge. That missed our pass mark, since it lacked over a fifth of the levels. It gave no value for 1 more. The tests of the method as it's run here weren't blind: the calculation, and our rules for which values count, were refined after results on those cases had been seen, though nothing was fitted to them."}, "values": {"host_band_gap_eV": 5.04, "stable_charges": [3, 2, 0, -1, -2, -3], "transition_levels": [{"charges": "+3/+2", "above_valence_band_eV": 1.39, "below_conduction_band_eV": 3.66}, {"charges": "+2/0", "above_valence_band_eV": 3.15, "below_conduction_band_eV": 1.9}, {"charges": "0/-1", "above_valence_band_eV": 3.84, "below_conduction_band_eV": 1.21}, {"charges": "-1/-2", "above_valence_band_eV": 4.61, "below_conduction_band_eV": 0.43}, {"charges": "-2/-3", "above_valence_band_eV": 4.93, "below_conduction_band_eV": 0.11}]}}, "DD-RSH-CAM": {"method": {"name": "DD-RSH-CAM supercell at one k-point, with the atoms relaxed from where r²SCAN left them after a search in PBEsol, and also from where the other hybrid did, and from the structures that were supplied afterwards, and corrected for its size, with r²SCAN's changes of energy in a larger supercell of 240 atoms", "program": "Our DFT code, after the semilocal runs in VASP 6.6.1, with our own scripts for the search, the relaxations and the size correction", "known_error": "As it's run here, against 9 measured levels of interstitials (all in Si or Ge), this method was 0.23 eV off on average, or 20% of the gap (54% at worst), and mostly too high, where guessing mid-gap is 26% off. Any that it didn't find in the gap (2) count as at its edge. That missed our pass mark, since it lacked over a fifth of the levels. It gave no value for 1 more. The tests of the method as it's run here weren't blind: the calculation, and our rules for which values count, were refined after results on those cases had been seen, though nothing was fitted to them."}, "values": {"host_band_gap_eV": 5.89, "stable_charges": [3, 2, -1, -2, -3], "transition_levels": [{"charges": "+3/+2", "above_valence_band_eV": 2.16, "below_conduction_band_eV": 3.73}, {"charges": "+2/-1", "above_valence_band_eV": 4.35, "below_conduction_band_eV": 1.54}, {"charges": "-1/-2", "above_valence_band_eV": 4.94, "below_conduction_band_eV": 0.96}, {"charges": "-2/-3", "above_valence_band_eV": 5.34, "below_conduction_band_eV": 0.55}], "capture_of_a_carrier": {"charge_before": 3, "captures": "electron", "zero_phonon_line_eV": 3.73, "relaxation_energy_eV": 0.81, "mean_phonon_energy_meV": 92, "huang_rhys_factor": 8.8, "classical_barrier_to_nonradiative_capture_eV": 2.63, "emission_peak_if_radiative_eV": 2.92, "emission_width_at_300_K_eV": 0.66}}}}, "agreement": "The functionals r²SCAN, HSE06 and DD-RSH-CAM agree that this defect can turn positive (a donor level) or negative (an acceptor level), but not on its charges: in r²SCAN it is stable at a charge of +3, +2, 0, −1 and −2; in HSE06 at +3, +2, 0, −1, −2 and −3; in DD-RSH-CAM at +3, +2, −1, −2 and −3. A level counts here however deep it is, and needn't dope the crystal. Further charges may be stable in r²SCAN. Of the levels that can be compared, (+3/+2) differs most: r²SCAN, HSE06 and DD-RSH-CAM put it 35%, 28% and 37% of the way up their gaps, and differ by 9% of the gap. These results aren't independent: they share the structures that were supplied, the hybrids otherwise start from r²SCAN's structures and spins, or from each other's, and try no other charge, and r²SCAN takes HSE06's band edges.", "formation_energy_from_the_elements_in_mid_gap": {"about": "The guest comes from its element at 0 K, and any atom that it replaces returns to its own, so no compound limits their chemical potentials. The Fermi level is in the middle of HSE06's gap, and each method has its own lowest charge there. The elements have r²SCAN's structures and magnetic orders in each method, but for weak moments and moves worth under 0.05 eV, and any change that r²SCAN found in a larger supercell is added in each. Unless it's noted otherwise, the r²SCAN and rev-vdW-DF2 values are VASP's, shifted by our DFT code's difference from it on single points in r²SCAN. The HSE06 value comes from the same code and supercells as its levels, with no dispersion forces. The rev-vdW-DF2 value comes from single points in VASP on r²SCAN's structures and spins, at each charge within 0.5 eV of the lowest in r²SCAN. HSE06's and rev-vdW-DF2's formation energies haven't been checked against measurements. The charge in mid-gap is +2 in r²SCAN, +2 in HSE06, +1 in rev-vdW-DF2. HSE06's value rests on elemental Fe, and a hybrid is poorly suited to a magnetic metal.", "r²SCAN": {"program": "VASP, shifted towards our DFT code", "charge": 2, "energy_eV": 2.75}, "HSE06": {"program": "our DFT code", "charge": 2, "energy_eV": 1.9, "by_charge_with_fermi_level_at_valence_band_top_eV": {"+3": -4.53, "+2": -3.14, "0": 3.15, "−1": 6.99, "−2": 11.6, "−3": 16.53}}, "rev-vdW-DF2": {"program": "VASP, shifted towards our DFT code", "charge": 1, "energy_eV": 3.51}, "agreement": {"on_the_sign": "they agree", "spread_eV": 1.61, "spread_as_percent_of_the_mean_size": 59}}, "explaining_quantities": {"about": "These are for the first supercell, and the charges that came out stable, except those whose energy is only an estimate. Each functional relaxes from the last one's structure, and stops once it's predicted to gain under 8 meV more (16 in r²SCAN, after its first step), so distances may be a few hundredths of an Å off its own minimum, or still the last one's. One k-point can split bonds that should be equal, by as much as 6% for a soft centre in a narrow gap, and so a splitting of that size doesn't show a real distortion. A guest's move off its site may be false too. Orbitals are Kohn–Sham ones at the supercell's one k-point, which misses the band edges, and count from that functional's own valence-band top with no correction for the cell's charge, so they aren't transition levels. The nearest atoms needn't all be bonded.", "host_band_edges_on_r²SCAN's_structure_with_the_mean_potentials_aligned": {"r²SCAN": {"valence_band_top_eV": 0.0, "conduction_band_bottom_eV": 4.35}, "HSE06": {"valence_band_top_eV": -0.65, "conduction_band_bottom_eV": 4.43}}, "host_static_permittivity_in_r²SCAN_principal_values": [8.9, 9.5, 9.6], "r²SCAN": {"moments_and_shares": "within VASP's atomic spheres", "by_charge": {"+3": {"nearest_atoms_Å": {"N": [1.94, 1.97, 1.97, 2.09]}, "largest_move_of_a_host_atom_Å": 3.55, "the_cell's_moment_μB": 5, "moment_on_the_guest_μB": 3.91, "highest_filled_orbital": {"eV": 0.28, "percent_on_the_guest": 30}, "lowest_empty_orbital": {"eV": 1.97, "percent_on_the_guest": 88}}, "+2": {"nearest_atoms_Å": {"N": [2.0, 2.0, 2.09, 2.19]}, "largest_move_of_a_host_atom_Å": 3.57, "the_cell's_moment_μB": 4, "moment_on_the_guest_μB": 3.48, "highest_filled_orbital": {"eV": 2.39, "percent_on_the_guest": 91}, "lowest_empty_orbital": {"eV": 3.61, "percent_on_the_guest": 93}}, "0": {"nearest_atoms_Å": {"B": [1.68], "N": [2.03, 2.03, 2.06]}, "largest_move_of_a_host_atom_Å": 0.94, "the_cell's_moment_μB": 2, "moment_on_the_guest_μB": 2.1, "highest_filled_orbital": {"eV": 1.35, "percent_on_the_guest": 72}, "lowest_empty_orbital": {"eV": 3.68, "percent_on_the_guest": 88}}, "-1": {"nearest_atoms_Å": {"B": [1.74], "N": [2.04, 2.04, 2.05]}, "largest_move_of_a_host_atom_Å": 1.34, "the_cell's_moment_μB": 3, "moment_on_the_guest_μB": 2.76, "highest_filled_orbital": {"eV": 2.46, "percent_on_the_guest": 50}, "lowest_empty_orbital": {"eV": 3.99, "percent_on_the_guest": 90}}, "-2": {"nearest_atoms_Å": {"B": [1.72], "N": [2.07, 2.07, 2.15]}, "largest_move_of_a_host_atom_Å": 1.44, "the_cell's_moment_μB": 2, "moment_on_the_guest_μB": 2.1, "highest_filled_orbital": {"eV": 3.54, "percent_on_the_guest": 90}, "lowest_empty_orbital": {"eV": 4.66, "percent_on_the_guest": 78}}}}, "HSE06": {"moments_and_shares": "Hirshfeld's and Voronoi's, in our DFT code", "by_charge": {"+3": {"nearest_atoms_Å": {"N": [1.94, 1.96, 1.96, 2.09]}, "largest_move_of_a_host_atom_Å": 3.55, "the_cell's_moment_μB": 5, "moment_on_the_guest_μB": 4.05, "highest_filled_orbital": {"eV": 0.03, "percent_on_the_guest": 10}, "lowest_empty_orbital": {"eV": 3.35, "percent_on_the_guest": 75}}, "+2": {"nearest_atoms_Å": {"N": [2.03, 2.03, 2.09, 2.21]}, "largest_move_of_a_host_atom_Å": 3.57, "the_cell's_moment_μB": 4, "moment_on_the_guest_μB": 3.54, "highest_filled_orbital": {"eV": 1.51, "percent_on_the_guest": 80}, "lowest_empty_orbital": {"eV": 5.16, "percent_on_the_guest": 6}}, "0": {"nearest_atoms_Å": {"B": [1.68], "N": [2.04, 2.04, 2.08]}, "largest_move_of_a_host_atom_Å": 0.92, "the_cell's_moment_μB": 2, "moment_on_the_guest_μB": 2.09, "highest_filled_orbital": {"eV": 1.17, "percent_on_the_guest": 58}, "lowest_empty_orbital": {"eV": 5.15, "percent_on_the_guest": 32}}, "-1": {"nearest_atoms_Å": {"B": [1.75], "N": [2.06, 2.06, 2.07]}, "largest_move_of_a_host_atom_Å": 1.37, "the_cell's_moment_μB": 3, "moment_on_the_guest_μB": 2.92, "highest_filled_orbital": {"eV": 2.3, "percent_on_the_guest": 29}, "lowest_empty_orbital": {"eV": 5.45, "percent_on_the_guest": 9}}, "-2": {"nearest_atoms_Å": {"B": [1.81], "N": [2.05, 2.11, 2.11]}, "largest_move_of_a_host_atom_Å": 1.74, "the_cell's_moment_μB": 2, "moment_on_the_guest_μB": 2.81, "highest_filled_orbital": {"eV": 2.86, "percent_on_the_guest": 56}, "lowest_empty_orbital": {"eV": 5.08, "percent_on_the_guest": 10}}, "-3": {"nearest_atoms_Å": {"B": [1.89], "N": [2.04, 2.13, 2.17]}, "largest_move_of_a_host_atom_Å": 1.89, "the_cell's_moment_μB": 3, "moment_on_the_guest_μB": 3.09, "highest_filled_orbital": {"eV": 3.44, "percent_on_the_guest": 11}, "lowest_empty_orbital": {"eV": 5.2, "percent_on_the_guest": 10}}}}, "DD-RSH-CAM": {"moments_and_shares": "Hirshfeld's and Voronoi's, in our DFT code", "by_charge": {"+3": {"nearest_atoms_Å": {"N": [1.96, 1.97, 1.97, 2.1]}, "largest_move_of_a_host_atom_Å": 3.54, "the_cell's_moment_μB": 5, "moment_on_the_guest_μB": 4.32, "highest_filled_orbital": {"eV": -0.13, "percent_on_the_guest": 3}, "lowest_empty_orbital": {"eV": 5.15, "percent_on_the_guest": 57}}, "+2": {"nearest_atoms_Å": {"N": [2.04, 2.04, 2.1, 2.22]}, "largest_move_of_a_host_atom_Å": 3.57, "the_cell's_moment_μB": 4, "moment_on_the_guest_μB": 3.68, "highest_filled_orbital": {"eV": 0.94, "percent_on_the_guest": 75}, "lowest_empty_orbital": {"eV": 6.2, "percent_on_the_guest": 2}}, "-1": {"nearest_atoms_Å": {"B": [1.81], "N": [2.04, 2.05, 2.09]}, "largest_move_of_a_host_atom_Å": 1.45, "the_cell's_moment_μB": 3, "moment_on_the_guest_μB": 3.51, "highest_filled_orbital": {"eV": 2.59, "percent_on_the_guest": 31}, "lowest_empty_orbital": {"eV": 6.2, "percent_on_the_guest": 5}}, "-2": {"nearest_atoms_Å": {"B": [1.91], "N": [2.05, 2.11, 2.12]}, "largest_move_of_a_host_atom_Å": 1.8, "the_cell's_moment_μB": 2, "moment_on_the_guest_μB": 3.35, "highest_filled_orbital": {"eV": 2.93, "percent_on_the_guest": 19}, "lowest_empty_orbital": {"eV": 5.95, "percent_on_the_guest": 5}}, "-3": {"nearest_atoms_Å": {"B": [1.96], "N": [2.04, 2.14, 2.16]}, "largest_move_of_a_host_atom_Å": 1.94, "the_cell's_moment_μB": 3, "moment_on_the_guest_μB": 3.46, "highest_filled_orbital": {"eV": 3.51, "percent_on_the_guest": 6}, "lowest_empty_orbital": {"eV": 6.09, "percent_on_the_guest": 6}}}}}, "structure": {"host": {"relaxed_in": "r²SCAN", "relaxed_by": "our DFT code", "cell": {"a": 9.766, "b": 6.092, "c": 7.183, "beta": 132.7}, "sites": [["Al", "2a", 0, 0, 0], ["Al", "2a", 0.0951, 0, 0.6771], ["Al", "2a", 0.5158, 0, 0.004], ["Al", "4b", 0.2637, 0.2519, 0.5113], ["Al", "4b", 0.3422, 0.2447, 0.1726], ["B", "2a", 0.5887, 0, 0.6741], ["N", "2a", 0.3234, 0, 0.0039], ["N", "2a", 0.4203, 0, 0.671], ["N", "2a", 0.7938, 0, 0.9766], ["N", "2a", 0.9055, 0, 0.6749], ["N", "4b", 0.0727, 0.2707, 0.5221], ["N", "4b", 0.1504, 0.2458, 0.1743]], "starting_structure": "an ordered model of a disordered alloy, made by putting other elements into a structure from the Materials Project or the Crystallography Open Database and relaxing it with the learned potential PET-OMat"}, "defect_in_r²SCAN": {"supercell_vectors_Å": [[9.766, 0.0, 0.005], [4.883, -9.137, 0.003], [-0.018, 0.0, -10.558]], "the_16_nearest_atoms_from_the_guest_by_charge_Å": {"+3": [["N", -1.94, 0.0, 0.04], ["N", 0.57, -1.66, -0.89], ["N", 0.57, 1.66, -0.89], ["N", 0.55, 0.0, 2.02], ["N", 2.93, 0.0, 0.01], ["Al", 2.45, -1.57, -0.86], ["Al", 2.45, 1.57, -0.86], ["Al", -0.1, -1.55, -2.64], ["Al", -0.09, 1.55, -2.64], ["Al", 2.52, 0.0, 1.77], ["Al", -2.5, 0.0, 1.82], ["Al", -2.55, 1.56, -0.81], ["Al", -2.55, -1.56, -0.81], ["Al", -0.15, -1.73, 2.62], ["Al", -0.16, 1.73, 2.62], ["Al", -0.07, -3.15, 0.04]], "+2": [["N", 0.52, 1.74, -0.84], ["N", 0.52, -1.74, -0.84], ["N", -2.08, 0.0, 0.11], ["N", 0.49, 0.0, 2.13], ["N", 2.86, 0.0, 0.07], ["Al", 2.37, -1.58, -0.78], ["Al", 2.38, 1.58, -0.79], ["Al", -0.16, 1.56, -2.54], ["Al", -0.16, -1.56, -2.54], ["Al", 2.42, 0.0, 1.84], ["Al", -2.62, 1.54, -0.73], ["Al", -2.62, -1.54, -0.73], ["Al", -0.14, 3.16, 0.11], ["Al", -0.14, -3.16, 0.11], ["Al", -2.57, 0.0, 1.87], ["Al", -0.22, 1.7, 2.68]], "0": [["B", -1.68, 0.0, -0.02], ["N", 0.08, -1.8, -0.93], ["N", 0.08, 1.8, -0.93], ["N", -0.04, 0.0, 2.06], ["N", 2.24, 0.0, 0.09], ["Al", 1.79, 0.0, 1.94], ["Al", 1.91, -1.63, -0.84], ["Al", 1.92, 1.63, -0.84], ["N", -3.03, 0.0, 0.06], ["Al", -0.69, 1.55, -2.58], ["Al", -0.69, -1.55, -2.58], ["Al", -0.69, 3.1, 0.08], ["Al", -0.69, -3.1, 0.08], ["Al", -0.69, 1.56, 2.78], ["Al", -0.69, -1.56, 2.78], ["N", -0.08, 0.0, -3.43]], "-1": [["B", 0.44, 0.0, 1.68], ["N", 0.85, -1.73, -0.68], ["N", 0.84, 1.73, -0.67], ["N", -2.04, 0.0, 0.22], ["Al", 0.17, 1.56, -2.37], ["Al", 0.17, -1.56, -2.37], ["Al", -2.36, -1.59, -0.56], ["Al", -2.36, 1.6, -0.56], ["Al", -2.15, 0.0, 2.05], ["N", 1.01, 0.0, 2.92], ["Al", 0.19, -3.07, 0.37], ["Al", 0.19, 3.07, 0.38], ["Al", 2.68, -1.54, -0.51], ["Al", 2.68, 1.54, -0.51], ["N", -1.71, -1.52, -2.31], ["N", -1.71, 1.53, -2.31]], "-2": [["B", 0.52, 1.42, -0.8], ["N", 0.81, -1.58, -1.06], ["N", 0.72, 0.19, 1.94], ["N", -2.14, 0.19, -0.07], ["Al", -2.32, 0.24, 1.7], ["Al", -2.39, -1.34, -0.96], ["Al", 0.12, -2.91, -0.07], ["Al", 0.12, -1.36, 2.63], ["Al", 0.13, -1.24, -2.72], ["Al", -2.26, 1.76, -0.94], ["Al", 2.54, 0.25, 1.66], ["Al", 2.62, -1.27, -0.97], ["Al", 0.13, 1.8, 2.54], ["N", 1.09, 2.58, -1.4], ["N", 3.22, 0.27, -0.09], ["N", -1.73, -2.83, -0.09]]}}}, "notes": {"on all the methods": ["Charges from +4 to −4 were calculated, in a supercell of 96 atoms whose images lie 9.8 Å apart. There, at one mean-value k-point, away from Γ, VASP relaxed 270 defect structures with PBEsol, and then, with r²SCAN, the best at each charge that the defect held. A relaxation stops, often at its first step in the second functional, once it is predicted to gain under 4 meV more in the first or 8 meV in the second (16 after its first step), and that gain is counted. One that runs out of steps may have up to 50 meV left. The size correction (after Kumagai and Oba) uses a static permittivity of 8.9 to 9.6 by axis. Of the structures in PBEsol, 96 began from random places, at charges of +4, +3, +2, +1, 0, −1, −2 and −3. Where PBEsol left other forms near the best there, the lowest few were relaxed in r²SCAN too. Last, twelve in PBEsol began from the best structure of a nearby charge. That stage, with its finds carried to nearby charges, lowered the first supercell's own state by 0.72 eV at +2, 0.06 eV at +1, 0.28 eV at 0, 0.36 eV at −1, 1.15 eV at −2 and 0.73 eV at −3. Afterwards the best structure was relaxed again in r²SCAN with another net moment: 3 μB at +3, 5 μB at +3 and 3 μB at −1. Such starting structures were picked by the spins that a hybrid or a second code had found in a first pass, by close d orbitals, or by the next charge's new spin. That gave a lower state, in the first supercell by 0.43 eV at +3 (from 1 to 5 μB). After all that, four more structures were supplied, since other runs of ours suggested a lower state or a further stable charge. At +4, +3, +2 and −1 there were four that we had reached by relaxations, at this charge or others, from a structure that our searches by DFT had found for another guest in this crystal. Each was relaxed in r²SCAN in the first supercell and, if it was sound there, in the larger one, which decides. That lowered r²SCAN's own state by 2.44 eV at +4, 1.97 eV at +3, 1.04 eV at +2 and 0.22 eV at −1. Each form that we had reached so was also tried in PBEsol at any nearby charge where it seemed promising, and only the best were supplied.", "But for what was supplied, only its likeliest places and some random ones were calculated, so a lower one may have been missed.", "A guest that takes a host atom's site, and leaves that atom between the others, can count as this defect too, but the search often misses such forms. The values aren't compared with those of the two as separate defects, which may cost less.", "Only the nearest neighbours are listed, so longer bonds may be left out.", "Every value leaves out spin–orbit coupling, which in r²SCAN hardly changes the host's gap.", "The host was relaxed with its symmetry kept. On a coarser k-mesh that both codes took, VASP's gap with the supercell's PAW files differs from our DFT code's in HSE06 by −0.005 eV (−0.1%), and in DD-RSH-CAM by −0.019 eV (−0.3%).", "DD-RSH-CAM's share of exact exchange comes from the electronic permittivity in r²SCAN, and wasn't made self-consistent. Fitted to the screening in the random-phase approximation on r²SCAN's bands, its inverse range is 1.45 Å⁻¹.", "The search can still miss a lower structure. In 91 settled defects of a random sample, twelve further random starting structures at each charge that they held lowered the least energy at some Fermi level by over 0.1 eV in 11, in r²SCAN's first supercell. The median of those falls was 0.4 eV (17% of the gap), and the largest 1.9 eV. Counting unstable charges too, 27 of 424 states fell by over 0.1 eV. This record's values include no such further random structures.", "At a charge of +1, 0 and −1, the stage with random starts replaced the search's earlier state, for a gain of under 0.5 eV. That earlier state didn't go on to any larger supercell or hybrid, where it could be the lower. ", "To scale any error here, 0.1 eV is 2% of this crystal's gap in HSE06. The tests and other runs of ours that the methods' notes cite mostly used earlier builds of the programs."], "on r²SCAN": ["Aligned by the mean electrostatic potential, HSE06's valence-band top lies 0.65 eV below r²SCAN's, and its conduction-band bottom 0.08 eV above r²SCAN's, whose gap is 4.35 eV with the supercell's settings. Unless it is said below, a deep level stays put while those edges move, so its depth changes by that edge's shift.", "With r²SCAN, VASP also relaxed the states that are stable or nearly so in a larger supercell, of 240 atoms whose images lie 14.4 Å apart, and corrected them likewise. That changed their energies by +0.10 eV at +4, +0.15 eV at +3, +0.10 eV at +2, −0.10 eV at +1, −0.12 eV at 0, −0.21 eV at −1, −0.39 eV at −2 and −0.38 eV at −3. The results include those changes, while the structures and the relaxation that follows a capture are the first cell's. Any other charge takes the change of the nearest one that was repeated. Counting from the valence-band top, the first cell alone gave (+3/+2) at 1.84 eV; (+2/0) at 2.94 eV; (0/−1) at 4.10 eV; (−1/−2) at 4.90 eV. A still larger cell might move (+2/0), (−1/−2) and the formation energy by up to as much again, either way.", "The level (+2/0) takes more than one electron at once, but there the charge +1 lies 0.06 eV higher, so near that a negative U isn't shown.", "At a charge of +2, with four unpaired electrons and 93% of the atoms' spin on one Fe, it has 4 N at 2.00 to 2.19 Å, and one B atom has moved 3.6 Å away from it. At a charge of +3, with five unpaired electrons and 85% of the atoms' spin on one Fe, it has 4 N at 1.94 to 2.09 Å, and one B atom has moved 3.5 Å away from it. At a charge of 0, with two unpaired electrons and 87% of the atoms' spin on one Fe, it has 1 B at 1.68 Å and 2 N at 2.03 Å, and one B atom has moved 0.9 Å away from it. At a charge of −1, with three unpaired electrons and 89% of the atoms' spin on one Fe, it has 1 B at 1.74 Å and 3 N at 2.04 Å, and one B atom has moved 1.3 Å away from it. At a charge of −2, with two unpaired electrons and 88% of the atoms' spin on one Fe, it has 1 B at 1.72 Å and 2 N at 2.07 Å, and one B atom has moved 1.4 Å away from it.", "At a charge of 0 the defect can capture a hole from the valence-band top, which frees 2.76 eV. Its luminescence isn't settled, since in one parabola the forces would account for under half of the relaxation within the cell (as where a bond forms or breaks, or more rarely where one k-point sets the two states' unlike orientations apart in energy). The atoms then move, by 7.8 amu^½ Å in mass-weighted distance. Any error in HSE06's gap passes into these energies. This capture is at the level (+1/0), 2.76 eV above the valence-band top and 2.33 eV below the conduction-band bottom. That isn't among the levels above, since the state at a charge of +1 misses being stable by 0.06 eV where it comes nearest. In that state, with three unpaired electrons and 87% of the atoms' spin on one Fe, it has 2 N at 1.85 Å and 1 B at 1.88 Å.", "Where Fe has a partly filled d or f shell, its levels are less sure, since r²SCAN misplaces such a shell.", "With the Fermi level at the valence-band top, the formation energy is 23.98 eV at a charge of −4. By these runs that charge is never stable, and in a larger cell the defect may not keep it.", "With the Fermi level less than 1.38 eV above the valence-band top its energy is below zero, so it would form until it had pushed the Fermi level back.", "The size correction reaches 3.0 eV in the first supercell, so the energy at a charge of +4 and +3 is less sure. By this method, the last electron at a charge of −2 is bound hardly more deeply, if at all, than one that traps itself in the perfect crystal, which gains perhaps 0.32 eV with its self-interaction avoided. So it may belong or pass to the host, and that charge may not be stable. HSE06 often makes so wide a gap too narrow, by a few tenths of an eV or, in the widest, by over 2 eV, so levels may lie further from one edge or both than is given, and one just inside the true gap may be missed. The edges' error also passes into the formation energies of charged states, and of those with a shallow or localised carrier.", "The chemical potentials rest on energies at 0 K in r²SCAN, by our DFT code, of the elements, the host and any competing phases, each relaxed within its symmetry and searched for lower magnetic states in small cells. Those phases were picked from lists of known and predicted crystals by earlier calculations and learned potentials' estimates, so one may have been missed. Unmeasured cells that seem to be only the host with a little of the guest weren't counted.", "At a charge of +3 and +2 it has in effect taken one B's site in the first supercell, so the atom without a site is the host's."], "on HSE06": ["Our DFT code then relaxed the perfect cell and 21 of the defect's structures in HSE06, on the same lattice. The perfect cell's atoms moved by up to 0.01 Å, which gained 0.01 eV, and the defect's structures were given the same moves beforehand. The valence-band top and the gap of 5.04 eV are HSE06's by our DFT code for the crystal's own cell, whose atoms were relaxed likewise, but on a k-mesh and with its symmetry kept. That narrowed the gap by 0.04 eV.", "At each structure's end our DFT code searched for a lower electronic state, with the net spin free. The atoms were held in that search, so it can miss a state that is lower only once they have moved. For the states that count it found none more than 0.03 eV lower.", "At a charge of −1 the defect was also relaxed from the structure and spin that it has in DD-RSH-CAM, which gave no clearly lower state that it holds tightly. At a charge of −2 the defect was also relaxed from the structure and spin that it has in DD-RSH-CAM, which gave the state that counts, whose gain on relaxing is from there. Last, this hybrid relaxed the defect straight from each supplied structure. At +4, +3, +2 and −1 that gave the state that counts, whose gain on relaxing is from there.", "With r²SCAN, VASP also relaxed the states that are stable or nearly so in a larger supercell, of 240 atoms whose images lie 14.4 Å apart, and corrected them likewise. That changed their energies by +0.10 eV at +4, +0.15 eV at +3, +0.10 eV at +2, −0.10 eV at +1, −0.12 eV at 0, −0.21 eV at −1, −0.39 eV at −2 and −0.38 eV at −3. HSE06 wasn't run in that cell, and its energies at those charges are given the same changes. A still larger cell might move a level by up to as much again, either way. Any other charge takes the change of the nearest one that was repeated.", "As the Fermi level rises through the gap, the defect's charge goes from +3 to +2, then 0, then −1, then −2, then −3. (+3/+2) lies 1.39 eV above the valence-band top and 3.66 eV below the conduction-band bottom. (+2/0) lies 3.15 eV above the valence-band top and 1.90 eV below the conduction-band bottom. It takes more than one electron at once (negative U), and there the charge +1 lies 0.15 eV higher. (0/−1) lies 3.84 eV above the valence-band top and 1.21 eV below the conduction-band bottom. (−1/−2) lies 4.61 eV above the valence-band top and 0.43 eV below the conduction-band bottom. (−2/−3) lies 4.93 eV above the valence-band top and 0.11 eV below the conduction-band bottom.", "Counting from the valence-band top, the study from r²SCAN's energies, in HSE06's gap of 5.08 eV on r²SCAN's structure, has (+3/+2) at 1.80 eV; (+2/0) at 2.82 eV; (0/−1) at 4.02 eV; (−1/−2) at 4.71 eV.", "At a charge of +2, with four unpaired electrons and 89% of the atoms' spin on one Fe, it has 4 N at 2.03 to 2.21 Å, and one B atom has moved 3.6 Å away from it. At a charge of +3, with five unpaired electrons and 81% of the atoms' spin on one Fe, it has 4 N at 1.94 to 2.09 Å, and one B atom has moved 3.5 Å away from it. At a charge of 0, with two unpaired electrons and 85% of the atoms' spin on one Fe, it has 1 B at 1.68 Å and 2 N at 2.04 Å, and one B atom has moved 0.9 Å away from it. At a charge of −1, with three unpaired electrons and 84% of the atoms' spin on one Fe, it has 1 B at 1.75 Å and 3 N at 2.06 Å, and one B atom has moved 1.4 Å away from it. At a charge of −2, with two unpaired electrons and 72% of the atoms' spin on one Fe, it has 1 B at 1.81 Å and 3 N at 2.05 to 2.11 Å, and one B atom has moved 1.7 Å away from it.", "The defect's own relaxation in HSE06 gained 0.02 eV at +4, 0.02 eV at +3, 0.02 eV at +2, 0.02 eV at +1, 0.02 eV at 0, 0.02 eV at −1, 0.13 eV at −2, 0.05 eV at −3 and 0.03 eV at −4.", "The following capture's numbers are only for information, and aren't settled, since one of its two states isn't counted as stable. At a charge of 0 the defect can capture a hole from the valence-band top, which frees 2.99 eV. Its luminescence isn't settled, since in one parabola the forces would account for under half of the relaxation within the cell (as where a bond forms or breaks, or more rarely where one k-point sets the two states' unlike orientations apart in energy), so these numbers are only for information. The atoms then move, by 7.8 amu^½ Å in mass-weighted distance, and give 1.74 eV to phonons, so the emission peaks at 1.25 eV. Of that relaxation, 0.25 eV is the correction for the cell's size, mostly for the ions' polarisation beyond it. The motion and its forces are only those within the cell. By the forces that set off that motion, the phonons' mean energy is 68 meV, and so the Huang–Rhys factor is 25. That makes the band 0.81 eV wide at half its height in the cold, and 0.87 eV at 300 K. The two states' parabolas cross 0.23 eV up, which is the classical barrier to capture without light. Any error in HSE06's gap passes into these energies. This capture is at the level (+1/0), 2.99 eV above the valence-band top and 2.05 eV below the conduction-band bottom. That isn't among the levels above, since the state at a charge of +1 misses being stable by 0.15 eV where it comes nearest. In that state, with three unpaired electrons and 84% of the atoms' spin on one Fe, it has 2 N at 1.86 Å and 1 B at 1.89 Å.", "Where Fe has a partly filled d or f shell, its levels are less sure, since its starting structures and spins come mostly from semilocal functionals, and a hybrid too can misplace such a shell. That near the conduction-band bottom, and at so high a charge, (−2/−3) may not lie in the gap at all, given the error of the correction for the cell's size.", "In the study in r²SCAN, the last electron at a charge of −2 and −3 is bound hardly more deeply, if at all, than one that traps itself in the perfect crystal, which gains perhaps 0.32 eV with its self-interaction avoided. So it may belong or pass to the host, and those charges may not be stable. HSE06 often makes so wide a gap too narrow, by a few tenths of an eV or, in the widest, by over 2 eV, so levels may lie further from one edge or both than is given, and one just inside the true gap may be missed.", "At a charge of +3, +2, −2 and −3 it has in effect taken one B's site in the first supercell, so the atom without a site is the host's."], "on DD-RSH-CAM": ["Our DFT code then relaxed the perfect cell and 21 of the defect's structures in DD-RSH-CAM, on the same lattice. The perfect cell's atoms hardly moved. The valence-band top and the gap of 5.89 eV are DD-RSH-CAM's by our DFT code for the crystal's own cell, whose atoms were relaxed likewise, but on a k-mesh and with its symmetry kept. That hardly changed the gap. DD-RSH-CAM's share of exact exchange falls from 100% at short range to 23% at long range, which is the inverse of the crystal's electronic permittivity, and is half way between at 0.3 Å.", "At each structure's end our DFT code searched for a lower electronic state, with the net spin free. The atoms were held in that search, so it can miss a state that is lower only once they have moved. At a charge of −4 the state that counts is that search's, with two unpaired electrons, and lies 2.04 eV below the state with no net spin from which the search began, which is part of its gain on relaxing.", "At a charge of −2 the defect was also relaxed from the structure and spin that it has in HSE06, which gave no clearly lower state that it holds tightly. Last, this hybrid relaxed the defect straight from each supplied structure. At +4, +3, +2 and −1 that gave the state that counts, whose gain on relaxing is from there.", "With r²SCAN, VASP also relaxed the states that are stable or nearly so in a larger supercell, of 240 atoms whose images lie 14.4 Å apart, and corrected them likewise. That changed their energies by +0.10 eV at +4, +0.15 eV at +3, +0.10 eV at +2, −0.10 eV at +1, −0.12 eV at 0, −0.21 eV at −1, −0.39 eV at −2 and −0.38 eV at −3. DD-RSH-CAM wasn't run in that cell, and its energies at those charges are given the same changes. A still larger cell might move a level by up to as much again, either way. Any other charge takes the change of the nearest one that was repeated.", "As the Fermi level rises through the gap, the defect's charge goes from +3 to +2, then −1, then −2, then −3. (+3/+2) lies 2.16 eV above the valence-band top and 3.73 eV below the conduction-band bottom. (+2/−1) lies 4.35 eV above the valence-band top and 1.54 eV below the conduction-band bottom. It takes more than one electron at once (negative U), and there the charge +1 lies 0.66 eV higher and 0 lies 0.62 eV higher. (−1/−2) lies 4.94 eV above the valence-band top and 0.96 eV below the conduction-band bottom. (−2/−3) lies 5.34 eV above the valence-band top and 0.55 eV below the conduction-band bottom.", "Counting from the valence-band top, the study from r²SCAN's energies, in HSE06's gap of 5.1 eV, has (+3/+2) at 1.80 eV; (+2/0) at 2.82 eV; (0/−1) at 4.02 eV; (−1/−2) at 4.71 eV. That puts (+3/+2) 3.29 eV, (+2/0) 2.26 eV, (0/−1) 1.07 eV and (−1/−2) 0.37 eV below HSE06's conduction-band bottom.", "At a charge of +2, with four unpaired electrons and 92% of the atoms' spin on one Fe, it has 4 N at 2.04 to 2.22 Å, and one B atom has moved 3.6 Å away from it. At a charge of +3, with five unpaired electrons and 86% of the atoms' spin on one Fe, it has 4 N at 1.96 to 2.10 Å, and one B atom has moved 3.5 Å away from it. At a charge of −1, with three unpaired electrons and 80% of the atoms' spin on one Fe, it has 1 B at 1.81 Å and 3 N at 2.04 to 2.09 Å, and one B atom has moved 1.5 Å away from it. At a charge of −2, with two unpaired electrons and 69% of the atoms' spin on one Fe, it has 1 B at 1.91 Å and 3 N at 2.05 to 2.12 Å, and one B atom has moved 1.8 Å away from it. At a charge of −3, with three unpaired electrons and 82% of the atoms' spin on one Fe, it has 1 B at 1.96 Å and 3 N at 2.04 to 2.16 Å, and one B atom has moved 1.9 Å away from it.", "The defect's own relaxation in DD-RSH-CAM gained 0.15 eV at +4, 0.03 eV at +3, 0.06 eV at +2, 0.09 eV at +1, 0.06 eV at 0, 0.11 eV at −1, 0.53 eV at −2, 0.18 eV at −3 and 2.24 eV at −4.", "At a charge of +3 the defect can capture an electron from the conduction-band bottom, which frees 3.73 eV. The atoms then move, by 1.1 amu^½ Å in mass-weighted distance, and give 0.81 eV to phonons, so the emission peaks at 2.92 eV. Of that relaxation, 0.28 eV is the correction for the cell's size, mostly for the ions' polarisation beyond it. The motion and its forces are only those within the cell. By the forces that set off that motion, the phonons' mean energy is 92 meV, and so the Huang–Rhys factor is 8.8. That makes the band 0.64 eV wide at half its height in the cold, and 0.66 eV at 300 K. The two states' parabolas cross 2.6 eV up, which is the classical barrier to capture without light. Any error in DD-RSH-CAM's gap passes into these energies. Stiff modes rule the phonons' mean energy, so the Huang–Rhys factor is a lower bound. This isn't the light of a transition within Fe's own d or f shells, which wasn't calculated. This hybrid's light, as it's calculated here, wasn't checked against measurement.", "Where Fe has a partly filled d or f shell, its levels are less sure, since its starting structures and spins come mostly from semilocal functionals, and a hybrid too can misplace such a shell.", "In the study in r²SCAN, the last electron at a charge of −2 and −3 is bound hardly more deeply, if at all, than one that traps itself in the perfect crystal, which gains perhaps 0.32 eV with its self-interaction avoided. So it may belong or pass to the host, and those charges may not be stable.", "The search can miss holes that are trapped on separate anions, and the hybrid was given a further start for them only where its notes say so, on one choice of atoms. So a state with several holes may lie lower than any here, by some tenths of an eV or more, which would move or add levels on the valence band's side.", "At a charge of +3, +2, −2 and −3 it has in effect taken one B's site in the first supercell, so the atom without a site is the host's."]}, "run_times": ["HSE06 single point, with a search for lower states, in our DFT code, 2 runs (96 to 97 atoms): 156 to 593 s each on 8 vCPUs (AMD EPYC, Intel Xeon).", "HSE06 relaxation, with a search for lower states, in our DFT code, 19 runs (96 to 97 atoms): 151 to 5,077 s each on 8 vCPUs (AMD EPYC, Intel Xeon).", "HSE06 band edges of the host in our DFT code (16 atoms): 18 s on 16 vCPUs (AMD EPYC).", "HSE06 relaxation of the host's own cell in our DFT code (16 atoms): 50 s on 8 vCPUs (AMD EPYC).", "HSE06 band edges of the host in our DFT code (16 atoms): 128 s on 8 vCPUs (Intel Xeon).", "DD-RSH-CAM single point, with a search for lower states, in our DFT code (96 atoms): 243 s on 8 vCPUs (AMD EPYC).", "DD-RSH-CAM relaxation, with a search for lower states, in our DFT code, 18 runs (96 to 97 atoms): 151 to 11,721 s each on 8 vCPUs (AMD EPYC, Intel Xeon).", "DD-RSH-CAM band edges of the host in our DFT code (16 atoms): 27 s on 16 vCPUs (AMD EPYC).", "DD-RSH-CAM relaxation of the host's own cell in our DFT code (16 atoms): 93 s on 8 vCPUs (AMD EPYC).", "DD-RSH-CAM band edges of the host in our DFT code (16 atoms): 83 s on 8 vCPUs (AMD EPYC).", "HSE06 relaxation, with a search for lower states, in our DFT code, 4 runs (97 atoms): 20 to 32 s each on one H100.", "DD-RSH-CAM relaxation, with a search for lower states, in our DFT code, 4 runs (97 atoms): 34 to 60 s each on one H100.", "DD-RSH-CAM single point, with a search for lower states, in our DFT code (97 atoms): 38 s on one H100.", "HSE06 single point of a reference in our DFT code (1 atoms): 76 s on 8 vCPUs (AMD EPYC).", "r²SCAN single point, with a search for lower states, in our DFT code, 6 runs (96 to 97 atoms): 30 to 187 s each on 8 vCPUs (AMD EPYC, AMD EPYC 9755, Intel Xeon).", "r²SCAN single point of a reference in our DFT code (1 atoms): 4 s on 8 vCPUs (AMD EPYC)."]}